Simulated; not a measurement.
{"property": "binding energies and charge levels of a defect pair", "host": "Hf₀.₅Zr₀.₅O₂ in hafnia's polar orthorhombic form, with Hf and Zr in alternate (001) planes", "formula": "HfZrO4", "space_group": "Pc", "defect": "Mg on a site of Hf next to Mg on a site of Hf", "symbol": "Mg_Hf–Mg_Hf", "method": "The defects' values and the gaps are calculated by DFT, and not measured. The main ones are the hybrid HSE06's, with PBE0's and r²SCAN's beside them where those were obtained. The program is the DFT code, a plane-wave PAW code, at 420 eV, with one mean-value k-point in each supercell. In every functional the cell is held at r²SCAN's lattice, and the host's sites and the distances between them are r²SCAN's. At each charge r²SCAN relaxed many starts in the small cell (sites, bonds made or broken, spins and random moves), and the best of those in the main cell. HSE06 then relaxed the best few at the charges that might be stable, with further starts where a carrier might settle on one atom. PBE0, whose gap is wider, relaxed HSE06's lowest states again. Charged cells have Kumagai and Oba's correction (Phys. Rev. B 89, 195205), by our own code, with the static permittivity. Band edges are the perfect crystal's in the same functional, a hybrid's from a coarse mesh plus r²SCAN's change to a fine one, and they aren't shifted to the measured gap. As a check of the size, r²SCAN's lowest structures were relaxed again in the large cell. There is no spin–orbit coupling, dispersion term or vibrational energy. Each run's spin is collinear and fixed. Open shells with no net spin were tried only on dangling bonds in a covalent crystal, or where some moments had turned over by themselves. Holes on separate anions were mostly tried only with parallel spins, so their net spin is undecided.", "known_error": "Against 60 measured levels of pairs, most of them in Si and none a deep one in an oxide, this method's HSE06 missed by 0.09 eV on average and by at most 0.42, so close levels or spins may be in the wrong order, and 14 of the 60 came out metastable or at or beyond a band's edge. Against 18 measured binding energies HSE06 missed by 0.21 eV on average and by at most 0.74, nearly always binding too strongly. Other functionals' values weren't checked against measurements. Levels in wide-gap oxides and nitrides are probably less sure, since they move with the share of exact exchange. The large cell moved about 95% of r²SCAN's levels and bindings by 0.09 eV or less, though it tends to move a layered host's further. Searching 61 defects again, with three times the random moves, found a lower state in HSE06 for 5 of them, by 0.2 to 0.5 eV, and at 7 of 183 stable charges.", "definitions": "The two parts are nearest neighbours of their kinds of site, and an interstitial lies beside its partner or on an atom beside it. A binding energy is the separate parts' energy less the pair's, so it's positive where they attract. At a fixed charge the parts share it in the cheapest way that their counted states allow, which may leave a hole (h⁺) or an electron (e⁻) to the crystal. At a given Fermi level each has its own stable charge, and electrons come and go at that level. A neutral defect is the lowest of its neutral state and its charged ones with their carriers given to the crystal, at the band's edge or self-trapped. Each charge has the lowest sites, shape and spin that were found for it, so a level may join states on unlike sites. Levels are thermodynamic. Stable charges, structures and unlabelled values are HSE06's. A level at or just beyond an edge is of a localised state, and may lie inside the real gap, above all where HSE06's is too narrow. Another functional's values are for the same charges, from its own valence band, and may lie outside its own gap. They're left out where no such state was obtained in it, or its lowest isn't counted. A state isn't counted if a carrier has over 30% of its weight spread on the far half of the atoms, so shallow, hydrogen-like levels are missing, and such a donor or acceptor shows as charged across the gap. Nor is one in which the host breaks down at an extreme charge, by joining its anions with more holes than the parts bring or by further atoms leaving their sites, though most that have a milder charge's shape do count, as do most pairs with v_O at +2. Such states weren't searched in full. A state's energy is its cell's less the perfect cell's, with its electrons exchanged at the valence band's top and no reservoir for its atoms. Its nearest atoms are in Å from its middle. An atom's moment is the spin in its share of the cell, which can be a neighbour's dangling bond's. A small v is a vacancy.", "notes_with_values_in_HSE06_unless_they_name_another_method": ["At charges of +5 and above the search is much less sure in this polar host. In HSE06, like defects in polar HfO₂ and Hf₀.₅Zr₀.₅O₂ differed there by up to 2 eV.", "Some of these results are doubtful; see the notes after them."], "band_gap_eV": {"HSE06": 5.58, "PBE0": 6.35, "r2SCAN": 4.47}, "binding_energies": {"at_fixed_charge": [{"reaction": "Mg_Hf(0) + Mg_Hf(0) → Mg_Hf–Mg_Hf(0)", "binding_eV": {"HSE06": 1.95, "PBE0": 1.96, "r2SCAN": 1.88, "r2SCAN_in_the_large_cell": 1.9}}, {"reaction": "Mg_Hf(-1) + Mg_Hf(-1) → Mg_Hf–Mg_Hf(-2)", "binding_eV": {"HSE06": 1.29, "PBE0": 1.28, "r2SCAN": 0.91, "r2SCAN_in_the_large_cell": 0.92}}, {"reaction": "Mg_Hf(-2) + Mg_Hf(-2) → Mg_Hf–Mg_Hf(-4)", "binding_eV": {"HSE06": -0.56, "PBE0": -0.57, "r2SCAN": -0.57, "r2SCAN_in_the_large_cell": -0.62}}], "by_fermi_level_in_HSE06": [{"fermi_level": "the host's own trapped hole's", "reaction": "Mg_Hf(+1) + Mg_Hf(+1) + 2 e⁻ → Mg_Hf–Mg_Hf(0)", "doubt": "Undecided, since in HSE06 it would move by -1.7 eV with the rearranged states that aren't counted.", "binding_eV": {"HSE06": 1.05}}, {"fermi_level": "mid-gap", "reaction": "Mg_Hf(-2) + Mg_Hf(-2) → Mg_Hf–Mg_Hf(-4)", "binding_eV": {"HSE06": -0.56}}, {"fermi_level": "the conduction band's bottom", "reaction": "Mg_Hf(-2) + Mg_Hf(-2) → Mg_Hf–Mg_Hf(-4)", "binding_eV": {"HSE06": -0.56}}], "between_neutral_defects_in_HSE06": {"binding_eV": {"HSE06": 1.95}, "with_their_carriers_in_the_crystal": []}}, "stable_charges_in_HSE06": [0, -2, -4], "charge_transition_levels": [{"transition": "(0/-2)", "above_valence_band_eV": {"HSE06": 1.35, "PBE0": 1.73, "r2SCAN": 0.5, "r2SCAN_in_the_large_cell": 0.47}, "below_conduction_band_in_HSE06_eV": 4.24}, {"transition": "(-2/-4)", "above_valence_band_eV": {"HSE06": 1.99, "PBE0": 2.38, "r2SCAN": 1.14, "r2SCAN_in_the_large_cell": 1.15}, "below_conduction_band_in_HSE06_eV": 3.59}], "levels_of_metastable_charges_between": [{"transition": "(0/-1)", "above_valence_band_eV": {"HSE06": 1.56, "r2SCAN": 0.63}, "below_conduction_band_in_HSE06_eV": 4.02}, {"transition": "(-1/-2)", "above_valence_band_eV": {"HSE06": 1.13, "r2SCAN": 0.37}, "below_conduction_band_in_HSE06_eV": 4.46}, {"transition": "(-2/-3)", "above_valence_band_eV": {"HSE06": 2.3, "r2SCAN": 1.29}, "below_conduction_band_in_HSE06_eV": 3.28}, {"transition": "(-3/-4)", "above_valence_band_eV": {"HSE06": 1.69, "r2SCAN": 0.98}, "below_conduction_band_in_HSE06_eV": 3.9}], "parts_alone": {"Mg_Hf": {"stable_charges_in_HSE06": [1, 0, -1, -2], "charge_transition_levels": [{"transition": "(+1/0)", "above_valence_band_eV": {"HSE06": 0.79, "r2SCAN": 0.12, "r2SCAN_in_the_large_cell": 0.16}, "below_conduction_band_in_HSE06_eV": 4.79}, {"transition": "(0/-1)", "above_valence_band_eV": {"HSE06": 1.01, "PBE0": 1.39, "r2SCAN": 0.01, "r2SCAN_in_the_large_cell": -0.02}, "below_conduction_band_in_HSE06_eV": 4.57}, {"transition": "(-1/-2)", "above_valence_band_eV": {"HSE06": 1.07, "PBE0": 1.46, "r2SCAN": 0.4, "r2SCAN_in_the_large_cell": 0.38}, "below_conduction_band_in_HSE06_eV": 4.51}]}}, "states": [{"method": "HSE06", "charge": 0, "stable_for_fermi_levels_eV": [0.0, 1.35], "net_spin_μB": 0, "structure": "One O lies between the sites, with 1 O at 1.45 Å, 2 Zr at 2.13 to 2.21 Å and 1 Hf at 2.51 Å. One Mg lies on a 7-fold site of Hf, with 6 O at 2.01 to 2.34 Å. One Mg lies 0.47 Å from a 7-fold site of Hf, with 6 O at 1.97 to 2.42 Å. One O lies between the sites, with 1 O at 1.46 Å, 1 Mg at 1.97 Å and 1 Zr at 2.29 Å. A 3-fold site of O is empty, 4.09 Å from the O, 2.31 Å from the Mg and 2.36 Å from the Mg. A 3-fold site of O is empty, 1.19 Å from the O, 4.06 Å from the Mg and 2.46 Å from the Mg. The two empty sites are 2.97 Å apart.", "energy_eV": {"HSE06": 27609.021}, "of_which_Kumagai_Oba_correction_eV": 0, "nearest_atoms": ["O 1.17 0.18 2.40", "Mg -2.37 -1.50 -0.42", "Mg 0.29 1.69 -0.64", "O 0.50 -0.16 -1.30", "O 2.02 0.14 3.57", "O 1.94 0.07 -1.38", "O -1.00 2.30 0.72", "O -3.69 -2.47 0.73", "O 1.51 2.67 -1.92", "O -3.06 0.22 -1.28", "O 1.66 2.48 0.66", "O -1.24 2.32 -1.88", "Zr 2.85 1.38 1.90", "O -1.13 -2.61 -1.80", "Zr -0.08 -1.61 2.08", "O -1.46 -0.37 1.27", "Zr 0.16 -1.47 -3.15", "O -1.05 -2.92 0.76", "O -3.89 -2.54 -1.86", "O -0.54 -0.54 3.99", "Hf 0.31 1.26 4.50", "O 1.49 -2.50 -1.84", "O 1.48 2.63 3.25", "O 3.51 -0.39 1.14", "O 0.99 0.23 -3.93", "O -1.62 -0.45 -3.80"], "next_state_found": {"method": "HSE06", "higher_by_eV": {"HSE06": 0.52}, "net_spin_μB": 0, "structure": "One O lies between the sites, with 1 O at 1.45 Å, 1 Mg at 1.97 Å and 1 Zr at 2.19 Å. One O lies between the sites, with 1 O at 1.45 Å, 1 Mg at 1.99 Å and 1 Zr at 2.08 Å. One Mg lies 0.42 Å from a 7-fold site of Hf, with 5 O at 1.96 to 2.13 Å. One Mg lies 0.31 Å from a 7-fold site of Hf, with 7 O at 1.97 to 2.41 Å. A 3-fold site of O is empty, 1.07 Å from the O, 2.31 Å from the O and 2.45 Å from the Mg. A 3-fold site of O is empty, 3.52 Å from the O, 1.18 Å from the O and 2.44 Å from the Mg. The two empty sites are 2.81 Å apart."}}, {"method": "HSE06", "charge": -1, "stable_for_fermi_levels_eV": null, "net_spin_μB": 1, "structure": "One O lies between the sites, with 1 O at 1.31 Å, 1 Mg at 2.05 Å and 1 Zr at 2.33 Å. One Mg lies on a 7-fold site of Hf, with 6 O at 2.06 to 2.29 Å. One Mg lies 0.40 Å from a 7-fold site of Hf, with 7 O at 1.95 to 2.36 Å. A 3-fold site of O is empty, 1.01 Å from the O, 3.97 Å from the Mg and 2.39 Å from the Mg. Its largest moments, in μB, are 0.50 on O and 0.43 on O.", "energy_eV": {"HSE06": 27610.586}, "of_which_Kumagai_Oba_correction_eV": 0.466}, {"method": "HSE06", "charge": -2, "stable_for_fermi_levels_eV": [1.35, 1.99], "net_spin_μB": 0, "structure": "One Mg lies on a 7-fold site of Hf, with 6 O at 2.00 to 2.35 Å. One Mg lies 0.31 Å from a 7-fold site of Hf, with 7 O at 1.97 to 2.37 Å. One O lies between the sites, with 1 O at 1.46 Å, 1 Mg at 1.97 Å and 1 Zr at 2.21 Å. A 3-fold site of O is empty, 2.32 Å from the Mg, 2.31 Å from the Mg and 1.01 Å from the O.", "energy_eV": {"HSE06": 27611.713}, "of_which_Kumagai_Oba_correction_eV": 1.08, "nearest_atoms": ["Mg -1.88 -1.33 0.44", "Mg 0.90 1.64 0.50", "O 0.98 -0.04 -0.53", "O 2.42 0.19 -0.54", "O -0.52 2.46 1.60", "O -3.19 -2.31 1.59", "O -2.57 0.38 -0.43", "O 2.17 2.82 1.61", "O -1.18 -0.28 2.14", "O 2.01 2.77 -0.99", "O -0.63 -2.45 -0.95", "O 1.45 0.42 2.25", "Zr 0.66 -1.32 -2.30", "O -0.50 -2.71 1.61", "O -3.41 -2.38 -1.00", "O -0.75 2.46 -1.00", "O 1.99 -2.35 -0.99", "O 1.50 0.38 -3.09", "O -1.12 -0.28 -2.95"], "next_state_found": {"method": "HSE06", "higher_by_eV": {"HSE06": 0.12}, "net_spin_μB": 0, "structure": "One Mg lies on a 7-fold site of Hf, with 7 O at 2.09 to 2.66 Å. One Mg lies 0.30 Å from a 7-fold site of Hf, with 7 O at 1.98 to 2.47 Å. Those two atoms are 3.95 Å apart. Of the host's other atoms, these have drawn together: O–O from 2.72 to 1.47 Å. Of the host's other atoms, these have drawn apart: O–Hf from 2.14 to 3.25 Å."}}, {"method": "HSE06", "charge": -3, "stable_for_fermi_levels_eV": null, "net_spin_μB": 1, "structure": "One Mg lies on a 7-fold site of Hf, with 7 O at 2.06 to 2.55 Å. One Mg lies on a 7-fold site of Hf, with 7 O at 2.08 to 2.54 Å. Those two atoms are 3.83 Å apart. Its largest moments, in μB, are 0.87 on O.", "energy_eV": {"HSE06": 27614.014}, "of_which_Kumagai_Oba_correction_eV": 1.841}, {"method": "HSE06", "charge": -4, "stable_for_fermi_levels_eV": [1.99, 5.58], "net_spin_μB": 0, "structure": "One Mg lies on a 7-fold site of Hf, with 7 O at 2.03 to 2.57 Å. One Mg lies on a 7-fold site of Hf, with 7 O at 2.07 to 2.62 Å. Those two atoms are 3.60 Å apart.", "energy_eV": {"HSE06": 27615.702}, "of_which_Kumagai_Oba_correction_eV": 2.719, "nearest_atoms": ["Mg 1.30 1.25 -0.01", "Mg -1.30 -1.25 0.01", "O 0.32 -0.28 -0.92", "O -2.32 0.33 -0.85", "O -0.84 -0.37 1.86", "O 1.82 0.30 1.80", "O -0.15 2.33 1.12", "O -2.77 -2.35 1.12", "O 3.03 0.28 -0.89", "O -0.09 -2.75 1.18", "O 2.53 2.71 1.18", "O 2.36 2.74 -1.41", "O -0.28 -2.80 -1.39", "O -0.43 2.46 -1.48", "O -3.06 -2.48 -1.48"], "next_state_found": {"method": "HSE06", "higher_by_eV": {"HSE06": 0.14}, "net_spin_μB": 0, "structure": "One Mg lies on a 7-fold site of Hf, with 7 O at 2.10 to 2.63 Å. One Mg lies on a 7-fold site of Hf, with 7 O at 2.07 to 2.48 Å. Those two atoms are 3.51 Å apart."}}, {"method": "HSE06", "charge": -5, "stable_for_fermi_levels_eV": null, "net_spin_μB": 1, "structure": "One Mg lies on a 7-fold site of Hf, with 7 O at 2.02 to 2.56 Å. One Mg lies on a 7-fold site of Hf, with 7 O at 2.06 to 2.59 Å. Those two atoms are 3.60 Å apart. Its largest moments, in μB, are 0.35 on Zr.", "energy_eV": {"HSE06": 27621.697}, "of_which_Kumagai_Oba_correction_eV": 3.629}, {"method": "HSE06", "charge": -6, "stable_for_fermi_levels_eV": null, "net_spin_μB": 0, "structure": "One Mg lies on a 7-fold site of Hf, with 7 O at 2.01 to 2.53 Å. One Mg lies on a 7-fold site of Hf, with 7 O at 2.07 to 2.66 Å. Those two atoms are 3.59 Å apart. Of the host's other atoms, these have drawn together: Hf–O from 3.28 to 2.30 Å.", "energy_eV": {"HSE06": 27627.289}, "of_which_Kumagai_Oba_correction_eV": 4.61}, {"method": "HSE06", "charge": -7, "stable_for_fermi_levels_eV": null, "net_spin_μB": 1, "structure": "One Mg lies on a 7-fold site of Hf, with 7 O at 2.00 to 2.47 Å. One Mg lies on a 7-fold site of Hf, with 7 O at 2.06 to 2.67 Å. Those two atoms are 3.62 Å apart. Of the host's other atoms, these have drawn together: Zr–O from 3.23 to 2.48 Å, Zr–Zr from 3.76 to 3.04 Å and Hf–O from 3.28 to 2.28 Å. Its largest moments, in μB, are 0.35 on Zr and 0.28 on Zr.", "energy_eV": {"HSE06": 27633.333}, "of_which_Kumagai_Oba_correction_eV": 5.798}], "search": {"charges_tried": [-8, -7, -6, -5, -4, -3, -2, -1, 0, 1, 2], "r2SCAN_relaxations_in_the_small_cell": 572, "r2SCAN_relaxations_in_the_main_cell": 70, "HSE06_relaxations": 49}, "host_crystal": {"lattice": "relaxed in r²SCAN", "primitive_cell_Å": ["0.0000 5.0513 0.0000", "-0.0078 0.0000 5.0786", "5.2656 0.0000 -0.0080"], "atoms_Å": ["Hf 0.1747 1.1744 0.0010", "Zr 5.1052 3.8692 2.5347", "Zr 2.4724 1.1821 2.5387", "Hf 2.8075 3.8769 -0.0031", "O 0.6838 2.1651 1.8207", "O 4.5383 2.8609 4.3656", "O 1.9054 2.1904 4.3696", "O 3.3166 2.8862 1.8166", "O 1.2180 4.8622 3.8199", "O 4.0558 0.1906 1.2611", "O 1.4230 4.8608 1.2651", "O 3.8508 0.1891 3.8159"], "static_permittivity_in_r2SCAN_xx_yy_zz": [20.5, 25.8, 24.5], "supercells": {"small": {"atoms": 96, "nearest_image_Å": 10.5}, "main": {"atoms": 144, "nearest_image_Å": 12.5, "matrix": [[-2, 1, -1], [1, -2, -1], [-1, -2, 1]], "k_point": [0.188, 0.187, -0.25]}, "large": {"atoms": 312, "nearest_image_Å": 16}}}, "notes_on_the_results": {"notes_with_values_in_HSE06_unless_they_name_another_method": ["Mg_Hf–Mg_Hf(0) has more of the host's atoms off their sites than at -4, so its further carriers may be held by the rearranged host as much as by the defect.", "Mg_Hf–Mg_Hf(-2) has more of the host's atoms off their sites than at -4, so its further carriers may be held by the rearranged host as much as by the defect.", "Mg_Hf–Mg_Hf(-4) is metastable: in r²SCAN the same atoms are 0.15 eV lower as another defect, which isn't counted and wasn't itself searched. There: One Mg lies on a 7-fold site of Zr, with 7 O at 2.06 to 2.54 Å. One Mg lies on a 7-fold site of Hf, with 7 O at 2.07 to 2.52 Å. One Zr lies on a 7-fold site of Hf, with 7 O at 2.07 to 2.26 Å.", "Mg_Hf–Mg_Hf(-4) has a charge correction of 2.7 eV, so its energy is less sure.", "Mg_Hf–Mg_Hf(+1) has a state in which atoms of the host have joined or left their sites to take the further holes, which isn't counted. It would lie under the less positive charges for a Fermi level below 0.72 eV.", "Mg_Hf–Mg_Hf(+2) has a state in which atoms of the host have joined or left their sites to take the further holes, which isn't counted. It would lie under the less positive charges for a Fermi level below 0.61 eV.", "Mg_Hf(+1) has more of the host's atoms off their sites than at -2, so its further carriers may be held by the rearranged host as much as by the defect.", "Mg_Hf(+1) wasn't searched in full, and its shape wasn't carried to further charges or to pairs, so a pair's binding against it may be too weak.", "Mg_Hf(0) has more of the host's atoms off their sites than at -2, so its further carriers may be held by the rearranged host as much as by the defect.", "Mg_Hf(+2) has a state in which atoms of the host have joined or left their sites to take the further holes, which isn't counted. It would lie under the less positive charges for a Fermi level below 1.08 eV.", "In HSE06 the host traps a hole by itself, 0.34 eV from the band's edge, so a further one that a defect holds no more than 0.05 eV deeper isn't counted."]}, "run_times": ["search of many r²SCAN relaxations, four at a time, in the small cell, 13 runs (96 atoms): 1,057 to 3,152 s each on 16 vCPUs (AMD EPYC).", "r²SCAN relaxation, in the main cell, 71 runs: 69 to 604 s each on 8 vCPUs (AMD EPYC, Intel Xeon).", "HSE06 band edges, in the primitive cell (12 atoms): 27 s on 32 vCPUs (AMD EPYC).", "r²SCAN band edges, in the primitive cell, 2 runs (12 atoms): 9 to 48 s each on 32 vCPUs (AMD EPYC).", "HSE06 relaxation, in the main cell, 50 runs: 6 to 34 s each on one H100.", "r²SCAN relaxation, in the large cell: 78 s on 32 vCPUs (AMD EPYC).", "r²SCAN relaxation, in the large cell, 3 runs: 6 to 9 s each on one H100.", "PBE0 relaxation, in the main cell, 4 runs: 6 to 9 s each on one H100.", "PBE0 band edges, in the primitive cell (12 atoms): 24 s on 32 vCPUs (AMD EPYC)."]}